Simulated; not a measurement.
{"what": "The passage of one Al atom through monolayer 1T-HfSe₂ with no defect.", "series": ["Metals through monolayer 1T-HfSe₂ with no defect (the metal changes)", "Al through openings in monolayer 1T-HfSe₂ (the opening changes)", "Al through sheets with no defect (the sheet changes)"], "method": "Plane-wave PAW DFT in our DFT code, with a smooth cutoff about 450 eV, Gaussian smearing of 0.01 eV, a dipole correction and a search for lower electronic states at each minimum and top. Structures, and every value that names no other method, are from r²SCAN+rVV10 on Γ alone, at its own lattice constant. The values of HSE06+rVV10, rev-vdW-DF2, RPBE are single points at those structures, and not their own minima or saddles. HSE06's rVV10 has our DFT code's own fitted damping. RPBE has no dispersion. Each value under energies includes the change that r²SCAN+rVV10 gave on a Γ-centred 3×3 k-mesh. The periodic cell is neutral, with one guest, and the sheet free-standing, with no substrate, metal film or field. Energies are static, with no zero-point or thermal terms, and with collinear spin and no spin–orbit coupling.", "search": "The learned potential PET-MAD-S 1.6 proposed the structures: it dropped the atom on up to ten spots of each face (or of one, where they're alike) and put it at 16 random places in the sheet, all within 2.5 Å of the cell's middle, and relaxed 14 ways through, of which 2 had their minima relaxed in DFT. The minima and tops given here were then relaxed in r²SCAN+rVV10, with every atom free and the cell fixed, the tops by a climbing elastic band. The atom was also dropped on any of the usual sites that those lacked in r²SCAN+rVV10 itself. The path is the lowest over all those hops, which may be joined through copies by symmetry. Hops that looked far lower than the highest weren't climbed. No path was tried on which the atom stays behind in place of one of the sheet's, so a lower route may exist. The landings and the path were chosen on the coarser k-mesh. In choosing the deepest minimum, one more within 0.15 eV of the lowest was also compared on the finer one.", "lab_check": "The barriers are unchecked, as we found no measured one for a metal's passage through a known opening. Against related measurements, mostly on supported sheets or bulk crystals, r²SCAN+rVV10 missed two of our marks. Taking a top under the free atom's energy plus 0.3 eV as passable, it gave 4 of 5 reported outcomes (3 of them inferred with DFT's help), but not the only one that was blocked, Au at bilayer silica. For K on graphene it gave a binding 46% (0.46 eV) stronger, and a height just over 7% lower, than those on graphite, against marks of 25% and 7%. It met our marks on 6 bond lengths in graphene's holes (1.2% off on average; 4 are EXAFS fits of N-doped carbon powders) and on adatoms' sites and magnetism (5 of 6 right, but not Co's site).", "known_errors": "The search can miss a lower path or minimum. A second one, with other random starts and twice the effort, moved 5 of 58 random cases' barriers by over 0.1 eV: one down by 0.4 eV (53%), and four up by 8 to 14%. Another learned potential led DFT to a barrier over 0.1 eV lower in 2 of 27 (by 4 to 5%), and to such a deeper minimum in 1 of 28 (by 7% of its binding). Cells about twice as large moved 10 barriers by 0.05 eV on average (1.5% of their mean, but 45% of the smallest), and their binding energies by up to 7%, though the cases that depend most on the k-mesh weren't among them. In 4 cases VASP, on the same structures, differed by up to 0.02 eV in the barrier (at most 8%) and up to 0.13 eV in the binding energy (29% of that one).", "definitions": "A minimum counts if the guest has pulled none of the sheet's atoms from its place, or else only where no other was found. A landing is the lowest such one that an atom dropped from that side relaxed into, which can lie within the sheet, or at which the proposed paths stopped at over 2.1 Å from the middle on that side, if the way from there has the same top. A barrier is the path's top over that landing, so it leaves out the energy to get away again afterwards. The binding energy is the free atom's and the empty sheet's, less that of the deepest minimum that counts, which needn't lie on the path. A height is over the sheet's middle plane, as that lies about the atom. The solid metal is fcc Al.", "doubts": ["Some of these results are doubtful; see the notes after them."], "empty_sheet": {"cell": "Hf16Se32", "unstrained_lattice_constant_A": 3.755, "faces_are_alike": true, "widest_straight_channel_radius_to_the_nuclei_A": 1.24, "cell_moment_muB": {"r²SCAN+rVV10": 0.0, "HSE06+rVV10": 0.0, "rev-vdW-DF2": 0.0, "RPBE": 0.0}, "highest_filled_and_lowest_empty_level_from_the_upper_vacuum_eV": {"r²SCAN+rVV10": [-5.88, -4.96], "HSE06+rVV10": [-6.13, -4.84]}}, "free_atom_moment_muB": {"r²SCAN+rVV10": 1.0, "HSE06+rVV10": 1.0, "rev-vdW-DF2": 1.0, "RPBE": 1.0}, "energies": {"barrier_from_above_eV": {"r²SCAN+rVV10": 2.67, "HSE06+rVV10": 2.79, "rev-vdW-DF2": 2.53, "RPBE": 2.52}, "binding_energy_eV": {"r²SCAN+rVV10": 2.27, "HSE06+rVV10": 2.33, "rev-vdW-DF2": 2.38, "RPBE": 1.98}, "top_over_the_free_atom_eV": {"r²SCAN+rVV10": 0.4, "HSE06+rVV10": 0.46, "rev-vdW-DF2": 0.15, "RPBE": 0.53}, "deepest_minimum_over_the_solid_metal_eV": {"r²SCAN+rVV10": 1.47}, "top_over_the_solid_metal_eV": {"r²SCAN+rVV10": 4.13}}, "agreement": {"barrier_from_above": "The 4 functionals span 0.27 eV (10% of r²SCAN+rVV10's value), and agree on the sign.", "binding_energy": "The 4 functionals span 0.40 eV (18% of r²SCAN+rVV10's value), and agree on the sign.", "top_over_the_free_atom": "The 4 functionals span 0.38 eV (95% of r²SCAN+rVV10's value), and agree on the sign."}, "rates": {"about": "log₁₀ of the passages a second of an atom at the upper landing, by Arrhenius's law with an assumed, and not calculated, attempt frequency of 10¹³ per second. It leaves out getting away on the far side, and the atom's leaving by easier ways.", "at_100_C": {"r²SCAN+rVV10": -23.1, "HSE06+rVV10": -24.7, "rev-vdW-DF2": -21.2, "RPBE": -21.0, "spread_in_decades": 3.6}, "at_400_C": {"r²SCAN+rVV10": -7.0, "HSE06+rVV10": -7.9, "rev-vdW-DF2": -5.9, "RPBE": -5.9, "spread_in_decades": 2.0}}, "landing_from_above": {"height_A": 3.22, "nearest_neighbours_A": {"Se": [2.69, 2.69, 2.71]}, "guest_hirshfeld_moment_muB": 0.0, "guest_bader_charge_e": 0.95, "largest_move_of_a_sheet_atom_A": 0.07, "cell_moment_muB": {"r²SCAN+rVV10": 1.0, "HSE06+rVV10": 1.0, "rev-vdW-DF2": 1.0, "RPBE": 1.0}, "about_the_moments": "On the finer k-mesh r²SCAN+rVV10 gives the cell 0.55 μB, so these moments, and the splitting of any levels, come partly from the coarser one.", "highest_filled_and_lowest_empty_level_from_the_upper_vacuum_eV": {"r²SCAN+rVV10": [-4.88, -4.81], "HSE06+rVV10": [-4.91, -4.67]}}, "top_of_the_path": {"height_A": -0.0, "nearest_neighbours_A": {"Se": [2.33, 2.33, 2.52, 2.52], "Hf": [2.63, 3.02]}, "guest_hirshfeld_moment_muB": 0.01, "guest_bader_charge_e": 2.16, "sheet_bonds_opened": ["Hf–Se from 2.67 to 4.32 Å", "Hf–Se from 2.67 to 4.32 Å", "Hf–Se from 2.67 to 3.47 Å", "Hf–Se from 2.67 to 3.47 Å"], "sheet_bonds_made": ["Hf–Se from 4.60 to 3.08 Å", "Hf–Se from 4.61 to 3.08 Å"], "largest_move_of_a_sheet_atom_A": 1.64, "cell_moment_muB": {"r²SCAN+rVV10": 1.0, "HSE06+rVV10": 1.0, "rev-vdW-DF2": 1.0, "RPBE": 1.0}, "about_the_moments": "On the finer k-mesh r²SCAN+rVV10 gives the cell 0.33 μB, so these moments, and the splitting of any levels, come partly from the coarser one.", "highest_filled_and_lowest_empty_level_from_the_upper_vacuum_eV": {"r²SCAN+rVV10": [-5.22, -4.98], "HSE06+rVV10": [-5.34, -4.85]}, "energy_of_bending_the_sheet_alone_eV": 5.8}, "path": {"about": "From above to below, in r²SCAN+rVV10, without the finer mesh. Energies count from the landing from above, and the images' include the smearing's entropy.", "steps": [{"minimum_eV": 0.0, "height_A": 3.22, "nearest_neighbours_A": {"Se": [2.69, 2.69, 2.71]}}, {"hop": "not climbed, as it looked far lower than the highest"}, {"minimum_eV": 0.55, "height_A": 1.14, "nearest_neighbours_A": {"Se": [2.3, 2.3, 2.3, 2.56], "Hf": [2.92, 2.92, 2.92]}}, {"hop": "climbed", "top_eV": 2.19, "images_height_A": [1.14, 1.04, 0.75, 0.1, -0.0, -0.13, -0.72, -1.04, -1.14], "images_eV": [0.55, 1.5, 2.06, 1.9, 2.19, 1.88, 2.06, 1.42, 0.55], "images_cell_moment_muB": [3.0, 1.0, 1.0, 1.0, 1.0, 1.0, 1.0, 3.0, 3.0], "its_dips_relaxed": [{"minimum_eV": 1.88, "height_A": 0.17, "nearest_neighbours_A": {"Se": [2.33, 2.37, 2.51, 2.52], "Hf": [2.65, 3.0]}}, {"minimum_eV": 1.88, "height_A": -0.17, "nearest_neighbours_A": {"Se": [2.33, 2.37, 2.51, 2.52], "Hf": [2.65, 3.0]}}]}, {"minimum_eV": 0.55, "height_A": -1.14, "nearest_neighbours_A": {"Se": [2.3, 2.3, 2.3, 2.56], "Hf": [2.92, 2.92, 2.92]}}, {"hop": "not climbed, as it looked far lower than the highest"}, {"minimum_eV": 0.0, "height_A": -3.22, "nearest_neighbours_A": {"Se": [2.69, 2.69, 2.71]}}], "higher_paths_tops_eV": [2.34]}, "structures": {"about": "Cartesian positions in Å, from r²SCAN+rVV10, of the guest and of 24 of the sheet's atoms about its way.", "cell": [[15.019, 0.0, 0.0], [-7.51, 13.007, 0.0], [0.0, 0.0, 17.0]], "empty": ["Hf -0.94 1.63 0.00", "Se 0.94 0.54 1.56", "Se -0.94 -0.54 -1.55", "Hf -2.82 4.88 0.00", "Se -0.94 3.79 1.56", "Se -2.82 2.71 -1.56", "Hf 0.94 -1.63 0.00", "Se 2.82 -2.71 1.55", "Se 0.94 -3.79 -1.56", "Hf 2.81 1.63 0.00", "Se 4.69 0.54 1.56", "Se 2.82 -0.54 -1.56", "Hf 0.94 4.88 0.00", "Se 2.82 3.79 1.55", "Se 0.94 2.71 -1.56", "Se -4.69 -2.71 1.56", "Hf -4.69 1.62 0.00", "Se -2.82 0.54 1.56", "Se -4.69 -0.54 -1.56", "Se -4.69 3.79 1.56", "Hf -0.94 -4.88 0.00", "Hf -2.82 -1.62 0.00", "Se -0.94 -2.71 1.56", "Se -2.82 -3.79 -1.55"], "landing_from_above": ["Al -0.94 -0.54 3.20", "Hf -0.93 1.66 -0.06", "Se 0.92 0.53 1.56", "Se -0.93 -0.54 -1.56", "Hf -2.82 4.89 0.00", "Se -0.94 3.77 1.55", "Se -2.83 2.72 -1.56", "Hf 0.96 -1.64 -0.06", "Se 2.80 -2.70 1.54", "Se 0.94 -3.81 -1.56", "Hf 2.85 1.65 -0.03", "Se 4.67 0.53 1.58", "Se 2.83 -0.53 -1.58", "Hf 0.94 4.89 0.00", "Se 2.80 3.78 1.58", "Se 0.96 2.71 -1.58", "Se -4.68 -2.70 1.54", "Hf -4.74 1.65 -0.03", "Se -2.80 0.53 1.57", "Se -4.70 -0.53 -1.57", "Se -4.68 3.78 1.57", "Hf -0.94 -4.93 -0.03", "Hf -2.84 -1.64 -0.06", "Se -0.94 -2.69 1.57", "Se -2.81 -3.81 -1.57"], "top_of_the_path": ["Al -1.43 0.77 0.00", "Hf -0.12 3.05 0.00", "Se 0.82 0.67 1.11", "Se -1.12 -0.79 -1.71", "Hf -2.84 4.84 0.55", "Se -1.03 4.06 2.17", "Se -2.65 2.67 -1.12", "Hf 0.91 -1.74 -0.16", "Se 2.73 -2.66 1.49", "Se 0.93 -3.93 -1.60", "Hf 2.80 1.59 -0.55", "Se 4.54 0.56 1.35", "Se 2.79 -0.74 -1.80", "Hf 1.28 5.48 0.00", "Se 2.64 3.65 1.23", "Se 1.22 2.77 -2.16", "Se -4.80 -2.74 1.61", "Hf -4.78 1.54 0.16", "Se -2.94 0.26 1.70", "Se -4.74 -0.56 -1.52", "Se -4.85 3.67 1.79", "Hf -0.96 -4.94 0.02", "Hf -2.94 -1.85 0.00", "Se -0.93 -2.76 1.52", "Se -2.79 -3.90 -1.61"]}, "notes_on_the_results": {"doubts": ["The finer k-mesh moved r²SCAN+rVV10's barrier from 2.19 to 2.67 eV, so it probably depends on the cell's size too. On that mesh the guest leaves a band partly filled, which at this coverage costs an energy that a lone atom wouldn't pay."]}, "run_times": ["relaxation with r²SCAN+rVV10 in our DFT code (3 atoms): 8 s on 8 vCPUs (AMD EPYC).", "starting structures, relaxed by the learned potential PET-MAD-S 1.6 (48 atoms): 27 s on 4 vCPUs (AMD EPYC).", "r²SCAN+rVV10 relaxations in our DFT code, with searches for lower electronic states, 13 runs (48 to 49 atoms): 54 to 418 s each on 16 vCPUs (AMD EPYC).", "a search for resting places and paths, by the learned potential PET-MAD-S 1.6 (49 atoms): 1,051 s on 8 vCPUs (AMD EPYC).", "r²SCAN+rVV10 climbing elastic band in our DFT code, with a search for lower electronic states at its top, 6 runs (49 atoms): 988 to 2,769 s each on 16 vCPUs (AMD EPYC).", "single points in our DFT code, with searches for lower electronic states, by r²SCAN+rVV10, rev-vdW-DF2, RPBE, 5 runs (1 to 49 atoms): 148 to 519 s each on 16 vCPUs (AMD EPYC, Intel Xeon 6975P-C).", "HSE06+rVV10 single point in our DFT code, started from r²SCAN+rVV10's, with searches for lower electronic states, 4 runs (1 to 49 atoms): 21 to 35 s each on one H200.", "single points in our DFT code, with searches for lower electronic states, by r²SCAN+rVV10 (48 atoms): 506 s on 16 vCPUs (AMD EPYC).", "r²SCAN+rVV10 relaxation of the solid metal in our DFT code (1 atoms): 6 s on 8 vCPUs (AMD EPYC)."]}